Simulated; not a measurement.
{"series": "A free film of HfO2 with faces that come from the fluorite cube's {100}, 6 layers of cations thick, at its crystal's own lattice, with 1 × (O replaced by NH) on each face of the cell", "what_changes": "the phase and its face", "about": "These values are gathered from the members' own records, and the series may have further members that aren't given here. A pair of members is compared in the methods that have both. The methods disagree on it if two put it in opposite orders, each by more than any stated margin, and it's otherwise too close to tell if one is within that margin. Signs are counted likewise. A percentage is null where the mean size is within the margin. Agreement between methods doesn't show that they're right.", "quantities": [{"quantity": "the mean surface energy of its two faces, against free NH3 and H2O at 0 K, in J/m²", "methods_and_checks": ["Single points, in VASP unless another code is named, on r²SCAN+rVV10 structures that the learned potential PET-MAD searched, at 0 K with static nuclei. One-shot HSE06 is HSE06's energy and levels on r²SCAN+rVV10's orbitals, without self-consistency. It hasn't been checked against measurements. A search with twice the effort, from another seed, found a lower form, by over 0.02 J/m², in 3 of 34 films with an ending or moved ions that keep their phase. The largest gain was 0.09 J/m², or 8% of their mean surface energy. The records give the forms so found, but a film with no such start may have missed as much."], "members": [{"member": "antipolar orthorhombic (Pbca), (100)", "note": "The bare film that its change counts from is only metastable, 0.37 J/m² over one that has left the phase, in r²SCAN+rVV10.", "r²SCAN+rVV10": 3.073, "r²SCAN": 2.798, "PBEsol": 2.662, "LDA": 2.969, "one-shot HSE06": 2.587, "HSE06": 2.579}, {"member": "monoclinic (P2₁/c), (001)", "r²SCAN+rVV10": 2.666, "r²SCAN": 2.422, "PBEsol": 2.302, "LDA": 2.576, "one-shot HSE06": 2.229, "HSE06": 2.223}, {"member": "monoclinic (P2₁/c), (010)", "r²SCAN+rVV10": 2.45, "r²SCAN": 2.24, "PBEsol": 2.103, "LDA": 2.34, "one-shot HSE06": 2.068, "HSE06": 2.064}, {"member": "monoclinic (P2₁/c), (100)", "r²SCAN+rVV10": 2.857, "r²SCAN": 2.642, "PBEsol": 2.372, "LDA": 2.566, "one-shot HSE06": 2.408, "HSE06": 2.403}, {"member": "non-polar orthorhombic (Pbcn), (100)", "note": "A film that we count as having left this phase is 0.13 J/m² lower in r²SCAN+rVV10. Any faces with which it leaves its phase are passed over, so its faces needn't be those that it has at other thicknesses. The bare film that its change counts from is only metastable, 0.37 J/m² over one that has left the phase, in r²SCAN+rVV10.", "r²SCAN+rVV10": 3.054, "r²SCAN": 2.85, "PBEsol": 2.574, "LDA": 2.839, "one-shot HSE06": 2.645, "HSE06": 2.637}, {"member": "polar orthorhombic (Pca2₁), (001)", "note": "It has left its phase, as it was cut, and its middle fits the monoclinic (P2₁/c) crystal."}, {"member": "polar orthorhombic (Pca2₁), (010)", "note": "A film that we count as having left this phase is 0.49 J/m² lower in r²SCAN+rVV10. Any faces with which it leaves its phase are passed over, so its faces needn't be those that it has at other thicknesses. The bare film that its change counts from is only metastable, 0.44 J/m² over one that has left the phase, in r²SCAN+rVV10.", "r²SCAN+rVV10": 3.021, "r²SCAN": 2.754, "PBEsol": 2.619, "LDA": 2.924, "one-shot HSE06": 2.552, "HSE06": 2.545}, {"member": "polar orthorhombic (Pca2₁), (100)", "note": "The bare film that its change counts from is only metastable, 0.06 J/m² over one that has left the phase, in r²SCAN+rVV10.", "r²SCAN+rVV10": 2.629, "r²SCAN": 2.371, "PBEsol": 2.242, "LDA": 2.497, "one-shot HSE06": 2.155, "HSE06": 2.147}, {"member": "tetragonal (P4₂/nmc), (001)", "note": "A film that we count as having left this phase is 0.09 J/m² lower in r²SCAN+rVV10. The bare film that its change counts from is only metastable, 0.19 J/m² over one that has left the phase, in r²SCAN+rVV10.", "r²SCAN+rVV10": 2.393, "r²SCAN": 2.134, "PBEsol": 2.031, "LDA": 2.312, "one-shot HSE06": 1.939, "HSE06": 1.933}, {"member": "tetragonal (P4₂/nmc), (110)", "note": "It has left its phase, as it was cut, and its middle fits the monoclinic (P2₁/c) crystal."}], "agreement": {"margin": 0.02, "all methods": {"on_each_member's_sign": {"agree": 8, "disagree": 0}, "on_each_pair's_order": {"agree": 25, "disagree": 2, "too_close_to_tell": 1}}, "r²SCAN against r²SCAN+rVV10": {"on_each_member's_sign": {"agree": 8, "disagree": 0}, "on_each_pair's_order": {"agree": 27, "disagree": 0, "too_close_to_tell": 1}, "mean_difference": -0.241, "mean_absolute_difference_as_percent_of_the_mean_size": 8.7, "mean_absolute_difference_in_changes_between_members_as_percent_of_their_mean_size": 10.1}, "PBEsol against r²SCAN+rVV10": {"on_each_member's_sign": {"agree": 8, "disagree": 0}, "on_each_pair's_order": {"agree": 26, "disagree": 1, "too_close_to_tell": 1}, "mean_difference": -0.405, "mean_absolute_difference_as_percent_of_the_mean_size": 14.6, "mean_absolute_difference_in_changes_between_members_as_percent_of_their_mean_size": 18.7}, "LDA against r²SCAN+rVV10": {"on_each_member's_sign": {"agree": 8, "disagree": 0}, "on_each_pair's_order": {"agree": 25, "disagree": 1, "too_close_to_tell": 2}, "mean_difference": -0.14, "mean_absolute_difference_as_percent_of_the_mean_size": 5.1, "mean_absolute_difference_in_changes_between_members_as_percent_of_their_mean_size": 24.1}, "one-shot HSE06 against r²SCAN+rVV10": {"on_each_member's_sign": {"agree": 8, "disagree": 0}, "on_each_pair's_order": {"agree": 27, "disagree": 0, "too_close_to_tell": 1}, "mean_difference": -0.445, "mean_absolute_difference_as_percent_of_the_mean_size": 16.1, "mean_absolute_difference_in_changes_between_members_as_percent_of_their_mean_size": 12.6}, "HSE06 against r²SCAN+rVV10": {"on_each_member's_sign": {"agree": 8, "disagree": 0}, "on_each_pair's_order": {"agree": 27, "disagree": 0, "too_close_to_tell": 1}, "mean_difference": -0.452, "mean_absolute_difference_as_percent_of_the_mean_size": 16.3, "mean_absolute_difference_in_changes_between_members_as_percent_of_their_mean_size": 13.0}}}, {"quantity": "the film's energy over the compound's usual crystal, against free NH3 and H2O at 0 K, in meV per cation", "methods_and_checks": ["Single points, in VASP unless another code is named, on r²SCAN+rVV10 structures that the learned potential PET-MAD searched, at 0 K with static nuclei. One-shot HSE06 is HSE06's energy and levels on r²SCAN+rVV10's orbitals, without self-consistency. It hasn't been checked against measurements. A search with twice the effort, from another seed, found a lower form, by over 0.02 J/m², in 3 of 34 films with an ending or moved ions that keep their phase. The largest gain was 0.09 J/m², or 8% of their mean surface energy. The records give the forms so found, but a film with no such start may have missed as much."], "members": [{"member": "antipolar orthorhombic (Pbca), (100)", "note": "The bare film that its change counts from is only metastable, 0.37 J/m² over one that has left the phase, in r²SCAN+rVV10.", "r²SCAN+rVV10": 864.5, "r²SCAN": 809.4, "PBEsol": 770.3, "LDA": 840.9, "one-shot HSE06": 764.6, "HSE06": 763.2}, {"member": "monoclinic (P2₁/c), (001)", "r²SCAN+rVV10": 731.0, "r²SCAN": 664.3, "PBEsol": 631.3, "LDA": 706.5, "one-shot HSE06": 611.2, "HSE06": 609.5}, {"member": "monoclinic (P2₁/c), (010)", "r²SCAN+rVV10": 671.4, "r²SCAN": 614.0, "PBEsol": 576.5, "LDA": 641.3, "one-shot HSE06": 566.8, "HSE06": 565.8}, {"member": "monoclinic (P2₁/c), (100)", "r²SCAN+rVV10": 808.4, "r²SCAN": 747.7, "PBEsol": 671.2, "LDA": 726.2, "one-shot HSE06": 681.5, "HSE06": 679.9}, {"member": "non-polar orthorhombic (Pbcn), (100)", "note": "A film that we count as having left this phase is 0.13 J/m² lower in r²SCAN+rVV10. Any faces with which it leaves its phase are passed over, so its faces needn't be those that it has at other thicknesses. The bare film that its change counts from is only metastable, 0.37 J/m² over one that has left the phase, in r²SCAN+rVV10.", "r²SCAN+rVV10": 1064.3, "r²SCAN": 973.5, "PBEsol": 928.7, "LDA": 1062.1, "one-shot HSE06": 882.8, "HSE06": 880.5}, {"member": "polar orthorhombic (Pca2₁), (001)", "note": "It has left its phase, as it was cut, and its middle fits the monoclinic (P2₁/c) crystal.", "r²SCAN+rVV10": 736.5, "r²SCAN": 671.9, "PBEsol": 636.2, "LDA": 706.2, "one-shot HSE06": 619.0, "HSE06": 617.3}, {"member": "polar orthorhombic (Pca2₁), (010)", "note": "A film that we count as having left this phase is 0.49 J/m² lower in r²SCAN+rVV10. Any faces with which it leaves its phase are passed over, so its faces needn't be those that it has at other thicknesses. The bare film that its change counts from is only metastable, 0.44 J/m² over one that has left the phase, in r²SCAN+rVV10.", "r²SCAN+rVV10": 872.0, "r²SCAN": 815.8, "PBEsol": 777.0, "LDA": 849.2, "one-shot HSE06": 770.7, "HSE06": 769.3}, {"member": "polar orthorhombic (Pca2₁), (100)", "note": "The bare film that its change counts from is only metastable, 0.06 J/m² over one that has left the phase, in r²SCAN+rVV10.", "r²SCAN+rVV10": 735.8, "r²SCAN": 684.9, "PBEsol": 649.3, "LDA": 704.7, "one-shot HSE06": 638.2, "HSE06": 636.6}, {"member": "tetragonal (P4₂/nmc), (001)", "note": "A film that we count as having left this phase is 0.09 J/m² lower in r²SCAN+rVV10. The bare film that its change counts from is only metastable, 0.19 J/m² over one that has left the phase, in r²SCAN+rVV10.", "r²SCAN+rVV10": 760.7, "r²SCAN": 711.8, "PBEsol": 672.0, "LDA": 725.9, "one-shot HSE06": 668.1, "HSE06": 665.9}, {"member": "tetragonal (P4₂/nmc), (110)", "note": "It has left its phase, as it was cut, and its middle fits the monoclinic (P2₁/c) crystal.", "r²SCAN+rVV10": 724.7, "r²SCAN": 660.8, "PBEsol": 626.6, "LDA": 693.4, "one-shot HSE06": 607.0, "HSE06": 605.1}], "agreement": {"margin": 3.0, "all methods": {"on_each_member's_sign": {"agree": 10, "disagree": 0}, "on_each_pair's_order": {"agree": 41, "disagree": 0, "too_close_to_tell": 4}}, "r²SCAN against r²SCAN+rVV10": {"on_each_member's_sign": {"agree": 10, "disagree": 0}, "on_each_pair's_order": {"agree": 44, "disagree": 0, "too_close_to_tell": 1}, "mean_difference": -61.5, "mean_absolute_difference_as_percent_of_the_mean_size": 7.7, "mean_absolute_difference_in_changes_between_members_as_percent_of_their_mean_size": 10.3}, "PBEsol against r²SCAN+rVV10": {"on_each_member's_sign": {"agree": 10, "disagree": 0}, "on_each_pair's_order": {"agree": 43, "disagree": 0, "too_close_to_tell": 2}, "mean_difference": -103.0, "mean_absolute_difference_as_percent_of_the_mean_size": 12.9, "mean_absolute_difference_in_changes_between_members_as_percent_of_their_mean_size": 15.2}, "LDA against r²SCAN+rVV10": {"on_each_member's_sign": {"agree": 10, "disagree": 0}, "on_each_pair's_order": {"agree": 41, "disagree": 0, "too_close_to_tell": 4}, "mean_difference": -31.3, "mean_absolute_difference_as_percent_of_the_mean_size": 3.9, "mean_absolute_difference_in_changes_between_members_as_percent_of_their_mean_size": 15.7}, "one-shot HSE06 against r²SCAN+rVV10": {"on_each_member's_sign": {"agree": 10, "disagree": 0}, "on_each_pair's_order": {"agree": 44, "disagree": 0, "too_close_to_tell": 1}, "mean_difference": -116.0, "mean_absolute_difference_as_percent_of_the_mean_size": 14.5, "mean_absolute_difference_in_changes_between_members_as_percent_of_their_mean_size": 21.3}, "HSE06 against r²SCAN+rVV10": {"on_each_member's_sign": {"agree": 10, "disagree": 0}, "on_each_pair's_order": {"agree": 44, "disagree": 0, "too_close_to_tell": 1}, "mean_difference": -118.0, "mean_absolute_difference_as_percent_of_the_mean_size": 14.8, "mean_absolute_difference_in_changes_between_members_as_percent_of_their_mean_size": 21.4}}}, {"quantity": "the film's gap, in eV", "methods_and_checks": ["Single points, in VASP unless another code is named, on r²SCAN+rVV10 structures that the learned potential PET-MAD searched, at 0 K with static nuclei. One-shot HSE06 is HSE06's energy and levels on r²SCAN+rVV10's orbitals, without self-consistency. The crystals' ionisation energies in HSE06, one-shot or self-consistent, against 9 from photoemission on oxides and GaN: 7% off on average (our mark is 10%), and 3 are too large in size; the changes between them are 71% off (mark 50%), and 24 of 27 go the right way. This missed our marks. A search with twice the effort, from another seed, found a lower form, by over 0.02 J/m², in 3 of 34 films with an ending or moved ions that keep their phase. The largest gain was 0.09 J/m², or 8% of their mean surface energy. The records give the forms so found, but a film with no such start may have missed as much. With hydrogen on the faces, the levels depend on which of several nearly tied arrangements is lowest. In 33 of our first 94 watered films with several forms, those within 0.1 eV of each other differed by over 0.5 eV in the vacuum's step, and by up to 1.9 eV, or 30% of an ionisation energy. One-shot gaps are wider than self-consistent ones by 10% in TiO2, 32% in CeO2, and within 5% of them in our other compounds that had both."], "members": [{"member": "antipolar orthorhombic (Pbca), (100)", "note": "The bare film that its change counts from is only metastable, 0.37 J/m² over one that has left the phase, in r²SCAN+rVV10.", "r²SCAN+rVV10": 3.3, "one-shot HSE06": 4.31, "HSE06": 4.22}, {"member": "monoclinic (P2₁/c), (001)", "r²SCAN+rVV10": 3.34, "one-shot HSE06": 4.32, "HSE06": 4.23}, {"member": "monoclinic (P2₁/c), (010)", "r²SCAN+rVV10": 3.75, "one-shot HSE06": 4.8, "HSE06": 4.72}, {"member": "monoclinic (P2₁/c), (100)", "r²SCAN+rVV10": 4.25, "one-shot HSE06": 5.25, "HSE06": 5.17}, {"member": "non-polar orthorhombic (Pbcn), (100)", "note": "A film that we count as having left this phase is 0.13 J/m² lower in r²SCAN+rVV10. Any faces with which it leaves its phase are passed over, so its faces needn't be those that it has at other thicknesses. The bare film that its change counts from is only metastable, 0.37 J/m² over one that has left the phase, in r²SCAN+rVV10.", "r²SCAN+rVV10": 4.21, "one-shot HSE06": 5.27, "HSE06": 5.18}, {"member": "polar orthorhombic (Pca2₁), (001)", "note": "It has left its phase, as it was cut, and its middle fits the monoclinic (P2₁/c) crystal.", "r²SCAN+rVV10": 3.36, "one-shot HSE06": 4.34, "HSE06": 4.24}, {"member": "polar orthorhombic (Pca2₁), (010)", "note": "A film that we count as having left this phase is 0.49 J/m² lower in r²SCAN+rVV10. Any faces with which it leaves its phase are passed over, so its faces needn't be those that it has at other thicknesses. The bare film that its change counts from is only metastable, 0.44 J/m² over one that has left the phase, in r²SCAN+rVV10.", "r²SCAN+rVV10": 3.29, "one-shot HSE06": 4.3, "HSE06": 4.21}, {"member": "polar orthorhombic (Pca2₁), (100)", "note": "The bare film that its change counts from is only metastable, 0.06 J/m² over one that has left the phase, in r²SCAN+rVV10.", "r²SCAN+rVV10": 3.43, "one-shot HSE06": 4.43, "HSE06": 4.35}, {"member": "tetragonal (P4₂/nmc), (001)", "note": "A film that we count as having left this phase is 0.09 J/m² lower in r²SCAN+rVV10. The bare film that its change counts from is only metastable, 0.19 J/m² over one that has left the phase, in r²SCAN+rVV10.", "r²SCAN+rVV10": 3.37, "one-shot HSE06": 4.39, "HSE06": 4.31}, {"member": "tetragonal (P4₂/nmc), (110)", "note": "It has left its phase, as it was cut, and its middle fits the monoclinic (P2₁/c) crystal.", "r²SCAN+rVV10": 3.36, "one-shot HSE06": 4.34, "HSE06": 4.25}], "agreement": {"margin": 0.05, "all methods": {"on_each_member's_sign": {"agree": 10, "disagree": 0}, "on_each_pair's_order": {"agree": 30, "disagree": 0, "too_close_to_tell": 15}}, "one-shot HSE06 against r²SCAN+rVV10": {"on_each_member's_sign": {"agree": 10, "disagree": 0}, "on_each_pair's_order": {"agree": 30, "disagree": 0, "too_close_to_tell": 15}, "mean_difference": 1.01, "mean_absolute_difference_as_percent_of_the_mean_size": 28.3, "mean_absolute_difference_in_changes_between_members_as_percent_of_their_mean_size": 8.4}, "HSE06 against r²SCAN+rVV10": {"on_each_member's_sign": {"agree": 10, "disagree": 0}, "on_each_pair's_order": {"agree": 30, "disagree": 0, "too_close_to_tell": 15}, "mean_difference": 0.922, "mean_absolute_difference_as_percent_of_the_mean_size": 25.9, "mean_absolute_difference_in_changes_between_members_as_percent_of_their_mean_size": 9.4}}}, {"quantity": "the crystal's ionisation energy through the film's faces, as their mean, in eV", "methods_and_checks": ["Single points, in VASP unless another code is named, on r²SCAN+rVV10 structures that the learned potential PET-MAD searched, at 0 K with static nuclei. One-shot HSE06 is HSE06's energy and levels on r²SCAN+rVV10's orbitals, without self-consistency. The crystals' ionisation energies in HSE06, one-shot or self-consistent, against 9 from photoemission on oxides and GaN: 7% off on average (our mark is 10%), and 3 are too large in size; the changes between them are 71% off (mark 50%), and 24 of 27 go the right way. This missed our marks. A search with twice the effort, from another seed, found a lower form, by over 0.02 J/m², in 3 of 34 films with an ending or moved ions that keep their phase. The largest gain was 0.09 J/m², or 8% of their mean surface energy. The records give the forms so found, but a film with no such start may have missed as much. With hydrogen on the faces, the levels depend on which of several nearly tied arrangements is lowest. In 33 of our first 94 watered films with several forms, those within 0.1 eV of each other differed by over 0.5 eV in the vacuum's step, and by up to 1.9 eV, or 30% of an ionisation energy. One-shot gaps are wider than self-consistent ones by 10% in TiO2, 32% in CeO2, and within 5% of them in our other compounds that had both."], "members": [{"member": "antipolar orthorhombic (Pbca), (100)", "note": "The bare film that its change counts from is only metastable, 0.37 J/m² over one that has left the phase, in r²SCAN+rVV10.", "r²SCAN+rVV10": 7.12, "one-shot HSE06": 7.89, "HSE06": 7.86}, {"member": "monoclinic (P2₁/c), (001)", "r²SCAN+rVV10": 6.76, "one-shot HSE06": 7.5, "HSE06": 7.47}, {"member": "monoclinic (P2₁/c), (010)", "r²SCAN+rVV10": 7.1, "one-shot HSE06": 7.84, "HSE06": 7.83}, {"member": "monoclinic (P2₁/c), (100)", "r²SCAN+rVV10": 6.35, "one-shot HSE06": 7.09, "HSE06": 7.04}, {"member": "non-polar orthorhombic (Pbcn), (100)", "note": "A film that we count as having left this phase is 0.13 J/m² lower in r²SCAN+rVV10. Any faces with which it leaves its phase are passed over, so its faces needn't be those that it has at other thicknesses. The bare film that its change counts from is only metastable, 0.37 J/m² over one that has left the phase, in r²SCAN+rVV10.", "r²SCAN+rVV10": 6.92, "one-shot HSE06": 7.66, "HSE06": 7.67}, {"member": "polar orthorhombic (Pca2₁), (001)", "note": "It has left its phase, as it was cut, and its middle fits the monoclinic (P2₁/c) crystal."}, {"member": "polar orthorhombic (Pca2₁), (010)", "note": "A film that we count as having left this phase is 0.49 J/m² lower in r²SCAN+rVV10. Any faces with which it leaves its phase are passed over, so its faces needn't be those that it has at other thicknesses. The bare film that its change counts from is only metastable, 0.44 J/m² over one that has left the phase, in r²SCAN+rVV10.", "r²SCAN+rVV10": 7.01, "one-shot HSE06": 7.77, "HSE06": 7.75}, {"member": "polar orthorhombic (Pca2₁), (100)", "note": "The bare film that its change counts from is only metastable, 0.06 J/m² over one that has left the phase, in r²SCAN+rVV10.", "r²SCAN+rVV10": 6.93, "one-shot HSE06": 7.68, "HSE06": 7.67}, {"member": "tetragonal (P4₂/nmc), (001)", "note": "A film that we count as having left this phase is 0.09 J/m² lower in r²SCAN+rVV10. The bare film that its change counts from is only metastable, 0.19 J/m² over one that has left the phase, in r²SCAN+rVV10.", "r²SCAN+rVV10": 7.29, "one-shot HSE06": 8.0, "HSE06": 8.01}, {"member": "tetragonal (P4₂/nmc), (110)", "note": "It has left its phase, as it was cut, and its middle fits the monoclinic (P2₁/c) crystal."}], "agreement": {"margin": 0.05, "all methods": {"on_each_member's_sign": {"agree": 8, "disagree": 0}, "on_each_pair's_order": {"agree": 26, "disagree": 0, "too_close_to_tell": 2}}, "one-shot HSE06 against r²SCAN+rVV10": {"on_each_member's_sign": {"agree": 8, "disagree": 0}, "on_each_pair's_order": {"agree": 26, "disagree": 0, "too_close_to_tell": 2}, "mean_difference": 0.744, "mean_absolute_difference_as_percent_of_the_mean_size": 10.7, "mean_absolute_difference_in_changes_between_members_as_percent_of_their_mean_size": 6.1}, "HSE06 against r²SCAN+rVV10": {"on_each_member's_sign": {"agree": 8, "disagree": 0}, "on_each_pair's_order": {"agree": 26, "disagree": 0, "too_close_to_tell": 2}, "mean_difference": 0.728, "mean_absolute_difference_as_percent_of_the_mean_size": 10.5, "mean_absolute_difference_in_changes_between_members_as_percent_of_their_mean_size": 7.1}}}, {"quantity": "the energy of the change from the bare film, against free NH3 and H2O at 0 K, in eV for each (O replaced by NH)", "methods_and_checks": ["Single points, in VASP unless another code is named, on r²SCAN+rVV10 structures that the learned potential PET-MAD searched, at 0 K with static nuclei. One-shot HSE06 is HSE06's energy and levels on r²SCAN+rVV10's orbitals, without self-consistency. It hasn't been checked against measurements. A search with twice the effort, from another seed, found a lower form, by over 0.02 J/m², in 3 of 34 films with an ending or moved ions that keep their phase. The largest gain was 0.09 J/m², or 8% of their mean surface energy. The records give the forms so found, but a film with no such start may have missed as much."], "members": [{"member": "antipolar orthorhombic (Pbca), (100)", "note": "The bare film that its change counts from is only metastable, 0.37 J/m² over one that has left the phase, in r²SCAN+rVV10.", "r²SCAN+rVV10": 1.153, "r²SCAN": 1.125, "PBEsol": 1.17, "LDA": 1.314, "one-shot HSE06": 1.033, "HSE06": 1.031}, {"member": "monoclinic (P2₁/c), (001)", "r²SCAN+rVV10": 1.04, "r²SCAN": 1.078, "PBEsol": 0.992, "LDA": 0.967, "one-shot HSE06": 1.007, "HSE06": 1.004}, {"member": "monoclinic (P2₁/c), (010)", "r²SCAN+rVV10": 1.075, "r²SCAN": 1.113, "PBEsol": 1.028, "LDA": 0.998, "one-shot HSE06": 1.045, "HSE06": 1.041}, {"member": "monoclinic (P2₁/c), (100)", "r²SCAN+rVV10": 1.112, "r²SCAN": 1.15, "PBEsol": 0.946, "LDA": 0.902, "one-shot HSE06": 0.989, "HSE06": 0.986}, {"member": "non-polar orthorhombic (Pbcn), (100)", "note": "A film that we count as having left this phase is 0.13 J/m² lower in r²SCAN+rVV10. Any faces with which it leaves its phase are passed over, so its faces needn't be those that it has at other thicknesses. The bare film that its change counts from is only metastable, 0.37 J/m² over one that has left the phase, in r²SCAN+rVV10.", "r²SCAN+rVV10": 1.312, "r²SCAN": 1.362, "PBEsol": 1.193, "LDA": 1.323, "one-shot HSE06": 1.292, "HSE06": 1.292}, {"member": "polar orthorhombic (Pca2₁), (010)", "note": "A film that we count as having left this phase is 0.49 J/m² lower in r²SCAN+rVV10. Any faces with which it leaves its phase are passed over, so its faces needn't be those that it has at other thicknesses. The bare film that its change counts from is only metastable, 0.44 J/m² over one that has left the phase, in r²SCAN+rVV10.", "r²SCAN+rVV10": 1.136, "r²SCAN": 1.107, "PBEsol": 1.155, "LDA": 1.302, "one-shot HSE06": 1.016, "HSE06": 1.014}, {"member": "polar orthorhombic (Pca2₁), (100)", "note": "The bare film that its change counts from is only metastable, 0.06 J/m² over one that has left the phase, in r²SCAN+rVV10.", "r²SCAN+rVV10": 1.013, "r²SCAN": 1.056, "PBEsol": 0.961, "LDA": 0.922, "one-shot HSE06": 0.984, "HSE06": 0.981}, {"member": "tetragonal (P4₂/nmc), (001)", "note": "A film that we count as having left this phase is 0.09 J/m² lower in r²SCAN+rVV10. The bare film that its change counts from is only metastable, 0.19 J/m² over one that has left the phase, in r²SCAN+rVV10.", "r²SCAN+rVV10": 0.982, "r²SCAN": 1.028, "PBEsol": 0.932, "LDA": 0.894, "one-shot HSE06": 0.961, "HSE06": 0.959}, {"member": "tetragonal (P4₂/nmc), (110)", "note": "It has left its phase, as it was cut, and its middle fits the monoclinic (P2₁/c) crystal.", "r²SCAN+rVV10": -0.128, "r²SCAN": -0.166, "PBEsol": -0.172, "LDA": -0.184, "one-shot HSE06": -0.319, "HSE06": -0.32}], "agreement": {"margin": 0.03, "all methods": {"on_each_member's_sign": {"agree": 9, "disagree": 0}, "on_each_pair's_order": {"agree": 21, "disagree": 3, "too_close_to_tell": 12}}, "r²SCAN against r²SCAN+rVV10": {"on_each_member's_sign": {"agree": 9, "disagree": 0}, "on_each_pair's_order": {"agree": 28, "disagree": 0, "too_close_to_tell": 8}, "mean_difference": 0.0176, "mean_absolute_difference_as_percent_of_the_mean_size": 3.9, "mean_absolute_difference_in_changes_between_members_as_percent_of_their_mean_size": 10.9}, "PBEsol against r²SCAN+rVV10": {"on_each_member's_sign": {"agree": 9, "disagree": 0}, "on_each_pair's_order": {"agree": 27, "disagree": 2, "too_close_to_tell": 7}, "mean_difference": -0.0544, "mean_absolute_difference_as_percent_of_the_mean_size": 6.3, "mean_absolute_difference_in_changes_between_members_as_percent_of_their_mean_size": 17.7}, "LDA against r²SCAN+rVV10": {"on_each_member's_sign": {"agree": 9, "disagree": 0}, "on_each_pair's_order": {"agree": 26, "disagree": 2, "too_close_to_tell": 8}, "mean_difference": -0.0286, "mean_absolute_difference_as_percent_of_the_mean_size": 10.4, "mean_absolute_difference_in_changes_between_members_as_percent_of_their_mean_size": 37.6}, "one-shot HSE06 against r²SCAN+rVV10": {"on_each_member's_sign": {"agree": 9, "disagree": 0}, "on_each_pair's_order": {"agree": 24, "disagree": 1, "too_close_to_tell": 11}, "mean_difference": -0.0763, "mean_absolute_difference_as_percent_of_the_mean_size": 7.7, "mean_absolute_difference_in_changes_between_members_as_percent_of_their_mean_size": 19.1}, "HSE06 against r²SCAN+rVV10": {"on_each_member's_sign": {"agree": 9, "disagree": 0}, "on_each_pair's_order": {"agree": 24, "disagree": 1, "too_close_to_tell": 11}, "mean_difference": -0.0786, "mean_absolute_difference_as_percent_of_the_mean_size": 7.9, "mean_absolute_difference_in_changes_between_members_as_percent_of_their_mean_size": 19.2}}}, {"quantity": "the mean surface stress, in N/m", "methods_and_checks": ["Single points, in VASP unless another code is named, on r²SCAN+rVV10 structures that the learned potential PET-MAD searched, at 0 K with static nuclei. One-shot HSE06 is HSE06's energy and levels on r²SCAN+rVV10's orbitals, without self-consistency. It hasn't been checked against measurements. A search with twice the effort, from another seed, found a lower form, by over 0.02 J/m², in 3 of 34 films with an ending or moved ions that keep their phase. The largest gain was 0.09 J/m², or 8% of their mean surface energy. The records give the forms so found, but a film with no such start may have missed as much."], "members": [{"member": "antipolar orthorhombic (Pbca), (100)", "note": "The bare film that its change counts from is only metastable, 0.37 J/m² over one that has left the phase, in r²SCAN+rVV10.", "r²SCAN+rVV10": 3.16}, {"member": "monoclinic (P2₁/c), (001)", "r²SCAN+rVV10": 3.18}, {"member": "monoclinic (P2₁/c), (010)", "r²SCAN+rVV10": 2.42}, {"member": "monoclinic (P2₁/c), (100)", "r²SCAN+rVV10": -1.38}, {"member": "non-polar orthorhombic (Pbcn), (100)", "note": "A film that we count as having left this phase is 0.13 J/m² lower in r²SCAN+rVV10. Any faces with which it leaves its phase are passed over, so its faces needn't be those that it has at other thicknesses. The bare film that its change counts from is only metastable, 0.37 J/m² over one that has left the phase, in r²SCAN+rVV10.", "r²SCAN+rVV10": 3.5}, {"member": "polar orthorhombic (Pca2₁), (001)", "note": "It has left its phase, as it was cut, and its middle fits the monoclinic (P2₁/c) crystal."}, {"member": "polar orthorhombic (Pca2₁), (010)", "note": "A film that we count as having left this phase is 0.49 J/m² lower in r²SCAN+rVV10. Any faces with which it leaves its phase are passed over, so its faces needn't be those that it has at other thicknesses. The bare film that its change counts from is only metastable, 0.44 J/m² over one that has left the phase, in r²SCAN+rVV10.", "r²SCAN+rVV10": 3.34}, {"member": "polar orthorhombic (Pca2₁), (100)", "note": "The bare film that its change counts from is only metastable, 0.06 J/m² over one that has left the phase, in r²SCAN+rVV10.", "r²SCAN+rVV10": 0.27}, {"member": "tetragonal (P4₂/nmc), (001)", "note": "A film that we count as having left this phase is 0.09 J/m² lower in r²SCAN+rVV10. The bare film that its change counts from is only metastable, 0.19 J/m² over one that has left the phase, in r²SCAN+rVV10.", "r²SCAN+rVV10": 1.52}, {"member": "tetragonal (P4₂/nmc), (110)", "note": "It has left its phase, as it was cut, and its middle fits the monoclinic (P2₁/c) crystal."}]}, {"quantity": "the polar shift in the film's middle, as a percentage of the crystal's", "methods_and_checks": ["Single points, in VASP unless another code is named, on r²SCAN+rVV10 structures that the learned potential PET-MAD searched, at 0 K with static nuclei. One-shot HSE06 is HSE06's energy and levels on r²SCAN+rVV10's orbitals, without self-consistency. It hasn't been checked against measurements. A search with twice the effort, from another seed, found a lower form, by over 0.02 J/m², in 3 of 34 films with an ending or moved ions that keep their phase. The largest gain was 0.09 J/m², or 8% of their mean surface energy. The records give the forms so found, but a film with no such start may have missed as much. With hydrogen on the faces, the levels depend on which of several nearly tied arrangements is lowest. In 33 of our first 94 watered films with several forms, those within 0.1 eV of each other differed by over 0.5 eV in the vacuum's step, and by up to 1.9 eV, or 30% of an ionisation energy."], "members": [{"member": "polar orthorhombic (Pca2₁), (001)", "note": "It has left its phase, as it was cut, and its middle fits the monoclinic (P2₁/c) crystal."}, {"member": "polar orthorhombic (Pca2₁), (010)", "note": "A film that we count as having left this phase is 0.49 J/m² lower in r²SCAN+rVV10. Any faces with which it leaves its phase are passed over, so its faces needn't be those that it has at other thicknesses. The bare film that its change counts from is only metastable, 0.44 J/m² over one that has left the phase, in r²SCAN+rVV10.", "r²SCAN+rVV10": 97.0}, {"member": "polar orthorhombic (Pca2₁), (100)", "note": "The bare film that its change counts from is only metastable, 0.06 J/m² over one that has left the phase, in r²SCAN+rVV10.", "r²SCAN+rVV10": 87.0}]}]}